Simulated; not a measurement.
{"subject": "Diffusion of one Ir adatom at an A step (with a square microfacet) of Co(0001)", "series": ["Adatoms at an A step (with a square microfacet) of Co(0001), in which the adatom changes", "Ir adatoms at an A step (with a square microfacet) of metals' close-packed faces, in which the substrate's metal changes"], "substrate": "The cell has Co₁₀₈ and one adatom, in 7.55 × 17.90 Å at 90°, and is 24.5 Å high. It was cut from the hcp crystal (a = 2.516 Å in RPBE, and r²SCAN+rVV10's c/a of 1.626), with close-packed rows along x, and its lowest 54 atoms are held. The slab is the vicinal (1 0 -1 8) face, whose straight steps have no kinks and lie only four or five rows apart. In RPBE the slab's moments of over 0.3 μB are all parallel. The clean slab was relaxed in each semilocal method, also from one random shake, which found nothing lower by over 0.02 eV. No other reconstruction was tried, whatever the real face does.", "method": {"RPBE": "Plane-wave PAW in the DFT code, with a cutoff of 420 eV (the middle of a smooth one), 4 × 2 k-points shifted off Γ, Gaussian smearing of 0.15 eV extrapolated to zero, and a dipole correction. Spin is collinear, with a free moment. Each site and saddle is converged to 0.03 eV/Å on DFT's own forces, and each saddle's DFT curvature along its path is negative or nearly zero, unless a doubt says otherwise. Forces had an SCF tolerance of 1e-6 eV an atom, which is looser than the default. Each energy had the default, and the program's search for lower electronic states. In a magnetic slab that search keeps the order of the slab's moments.", "r²SCAN+rVV10": "Converged in the same way at its own lattice constant (-2.1%), with a cutoff of 570 eV. RPBE's points didn't give its barriers, so it had a search of its own, from those paths.", "search": "The learned potential PET-OMat-S v1.0.0, corrected to this case's 57 RPBE points, proposed the structures. From 16 unlike places it found 6 sites and traced 4 paths between sites, and 2 exchanges with one surface atom, of which DFT followed the lowest if it came within about 0.6 eV of the hops. Every energy here is DFT's, but which sites a saddle joins, and the stability of each point in other directions, rest on that corrected potential.", "left_out": "The energies have no zero-point or thermal part, and no spin–orbit coupling. The cell is neutral, and the surface has no defects but those named."}, "known_errors": ["Against 5 measured barriers along steps, r²SCAN+rVV10's median error is 35% (0.27 eV), and against 10 measured Ehrlich–Schwoebel barriers it is 0.15 eV (120% of their mean size), with 0.68 eV the worst. PBEsol's are 39% and 136%, and RPBE's 30% and 98%. Always guessing the median measured value would err by 18% and 0.05 eV (44%), so both miss our marks. It was noticed afterwards that one measured descent probably counts from a trap at the step's brink. Counted so, r²SCAN+rVV10's median error falls to 0.10 eV (85%), which still misses. Real steps have kinks, at which descent can be easier. On flat faces, mostly of metals, r²SCAN+rVV10's barriers have a median error of 26% against 87 measurements, which misses our mark of 20%.", "Against 26 measured adsorption energies of metal atoms, nearly all on metals, r²SCAN+rVV10's median error is 26% (0.53 eV; always guessing the measured median gives 15%), and it binds too strongly in 21. That misses our mark of 10%.", "A harder search from other starts, begun on another potential, was made for 7 random cases of this sort (1 slower one had not ended, and may do worse). It changed none of 27 barriers by over 0.03 eV, and 1 more had a value in only one of the searches. Rearranged structures are only met by chance, and it met one over 0.1 eV below the usual search's lowest in none of those cases.", "In 4 random cases at steps, one more layer with a finer k-mesh and more vacuum changed barriers by a mean of 0.02 eV (4% of their mean size) and at most 0.05 eV, and adsorption energies by a mean of 0.01 eV (1% or less of their mean size) and at most 0.01 eV. It changed one case's Ehrlich–Schwoebel barriers by more, from +0.09 to -0.06 eV by a hop, and from -0.07 to -0.16 by exchange. Wider terraces weren't tried. "], "meanings": "An adsorption energy is from the clean slab and the free atom, and is negative where the atom binds. The terrace's hop runs along the step, between the first and second rows behind the edge's own. A barrier for descending counts from the lowest site at the brink, or from the terrace's if the brink has none. An Ehrlich–Schwoebel barrier is the descent's saddle less that of the terrace's hop. In an exchange the adatom takes the place of an atom of the edge, and pushes it out to the step's foot. Exchange on the terrace and along the foot isn't covered, though on some (100) faces it is the terrace's easier move.", "energies_eV": {"barrier for hopping on the terrace": {"RPBE": 0.124, "r²SCAN+rVV10": 0.035}, "barrier for hopping along the step's foot": {"RPBE": 0.564, "r²SCAN+rVV10": 0.406}, "barrier for descending by a hop": {"RPBE": 0.979, "r²SCAN+rVV10": 1.388}, "Ehrlich–Schwoebel barrier, by a hop": {"RPBE": 0.798, "r²SCAN+rVV10": 1.22}, "barrier for descending by exchange": {"RPBE": 0.142, "r²SCAN+rVV10": 0.116}, "Ehrlich–Schwoebel barrier, by exchange": {"RPBE": -0.038, "r²SCAN+rVV10": -0.052}, "energy at the step's foot, from the terrace": {"RPBE": -0.995, "r²SCAN+rVV10": -0.944}, "adsorption energy at the step's foot": {"RPBE": -6.011, "r²SCAN+rVV10": -6.887}}, "rates_per_second": {"about": "At 25, 100, 250 and 400 °C, for crossing one copy of that saddle from the site that its barrier counts from, by transition-state theory with no tunnelling or recrossing. Every method takes RPBE's prefactors, which treat the adatom alone, on a held slab, as a quantum harmonic oscillator. The prefactors haven't been checked against measurements, and an error of 0.1 eV in a barrier changes a rate 49-fold at 25 °C and 5.6-fold at 400 °C.", "hopping on the terrace": {"prefactor": "1.8e12, 1.8e12, 1.8e12, 1.8e12 (from vibrations of 2.2, 2.2 and 4.7 THz at the site, and 2.7 and 4.6 THz across the saddle)", "RPBE": "1.5e10, 3.8e10, 1.2e11, 2.1e11", "r²SCAN+rVV10": "4.7e11, 6.1e11, 8.3e11, 9.9e11"}, "hopping along the step's foot": {"prefactor": "2.7e12, 2.7e12, 2.7e12, 2.7e12 (from vibrations of 2.5, 3.0 and 4.0 THz at the site, and 2.7 and 4.2 THz across the saddle)", "RPBE": "7.9e2, 6.5e4, 9.9e6, 1.6e8", "r²SCAN+rVV10": "3.7e5, 8.8e6, 3.3e8, 2.4e9"}, "descending by a hop": {"prefactor": "2.0e12, 2.0e12, 2.0e12, 2.0e12 (from vibrations of 2.3, 2.3 and 4.7 THz at the site, and 2.7 and 4.5 THz across the saddle)", "RPBE": "5.8e-5, 1.2e-1, 7.6e2, 9.5e4", "r²SCAN+rVV10": "7.1e-12, 3.7e-7, 8.7e-2, 8.3e1"}, "descending by exchange": {"prefactor": "1.8e12, 1.8e12, 1.8e12, 1.8e12 (assumed to be that for hopping on the terrace, so these rates may be tenfold off or more)", "RPBE": "7.2e9, 2.2e10, 7.8e10, 1.6e11", "r²SCAN+rVV10": "2.0e10, 4.9e10, 1.4e11, 2.5e11"}}, "sites_and_saddles_in_RPBE": {"terrace site": {"nearest_neighbours_A": "3 Co at 2.36", "distance_beyond_the_edge's_row_A": -2.85, "height_over_the_edge's_row_A": 1.91, "most_displaced_atom_of_the_slab": "Co, by 0.11 Å", "adatom's_Bader_charge_e": -0.47, "adatom's_Hirshfeld_moment_muB_along_the_top_layer's": 1.52, "change_in_the_work_function_eV": -0.11, "atoms_around_the_adatom_A": "Ir 0.00 0.00 0.00; Co 1.32 1.15 -1.58; Co -1.32 1.15 -1.58; Co 0.00 -1.09 -2.09; Co -2.52 -1.00 -2.10; Co 2.52 -1.00 -2.10; Co 0.00 3.21 -1.21; Co 0.00 0.85 -3.70"}, "saddle on the terrace": {"energy_over_the_terrace_site_eV": 0.124, "nearest_neighbours_A": "1 Co at 2.32, 1 Co at 2.33, 1 Co at 2.48", "distance_beyond_the_edge's_row_A": -3.33, "height_over_the_edge's_row_A": 1.88, "most_displaced_atom_of_the_slab": "Co, by 0.19 Å", "adatom's_Bader_charge_e": -0.49, "adatom's_Hirshfeld_moment_muB_along_the_top_layer's": 1.53, "change_in_the_work_function_eV": -0.12, "adatom's_rough_share_of_the_motion_along_the_path": 0.7, "atoms_around_the_adatom_A": "Ir 0.00 0.00 0.00; Co 0.40 1.75 -1.48; Co -1.01 -0.64 -2.00; Co 1.56 -0.56 -1.85; Co -2.14 1.54 -1.43; Co 2.88 1.58 -1.51; Co 0.32 -2.69 -2.47; Co -0.92 1.32 -3.58; Co -0.92 3.75 -1.08; Co -3.48 -0.55 -2.00; Co 1.59 1.31 -3.58; Co 0.33 -0.81 -4.05"}, "site at the brink": {"energy_over_the_terrace_site_eV": -0.057, "nearest_neighbours_A": "1 Co at 2.34, 2 Co at 2.36", "distance_beyond_the_edge's_row_A": -0.63, "height_over_the_edge's_row_A": 1.83, "most_displaced_atom_of_the_slab": "Co, by 0.14 Å", "adatom's_Bader_charge_e": -0.51, "adatom's_Hirshfeld_moment_muB_along_the_top_layer's": 1.33, "change_in_the_work_function_eV": -0.01, "atoms_around_the_adatom_A": "Ir 0.00 0.00 0.00; Co 0.01 -1.15 -2.04; Co -1.35 1.12 -1.58; Co 1.36 1.12 -1.58; Co -2.50 -1.05 -2.06; Co 2.51 -1.05 -2.06; Co 0.00 0.80 -3.65"}, "saddle of the descent by a hop": {"energy_over_the_terrace_site_eV": 0.922, "nearest_neighbours_A": "2 Co at 2.29", "distance_beyond_the_edge's_row_A": 0.92, "height_over_the_edge's_row_A": 1.63, "most_displaced_atom_of_the_slab": "Co, by 0.10 Å", "adatom's_Bader_charge_e": -0.4, "adatom's_Hirshfeld_moment_muB_along_the_top_layer's": 1.6, "change_in_the_work_function_eV": 0.03, "adatom's_rough_share_of_the_motion_along_the_path": 0.64, "atoms_around_the_adatom_A": "Ir 0.00 0.00 0.00; Co 1.34 -0.58 -1.76; Co -1.34 -0.58 -1.76; Co 0.00 -2.63 -2.19; Co 1.27 1.38 -3.28; Co -1.27 1.38 -3.28; Co 0.00 -0.75 -3.83"}, "saddle of the descent by exchange": {"energy_over_the_terrace_site_eV": 0.085, "nearest_neighbours_A": "1 Co at 2.34, 1 Co at 2.40, 1 Co at 2.47, 1 Co at 2.58", "distance_beyond_the_edge's_row_A": -0.54, "height_over_the_edge's_row_A": 1.34, "most_displaced_atom_of_the_slab": "Co, by 1.29 Å, with its neighbours 1 Co at 2.20, 1 Ir at 2.34, 1 Co at 2.34, 2 Co at 2.59 Å", "adatom's_Bader_charge_e": -0.58, "adatom's_Hirshfeld_moment_muB_along_the_top_layer's": 1.25, "change_in_the_work_function_eV": 0.02, "adatom's_rough_share_of_the_motion_along_the_path": 0.34, "atoms_around_the_adatom_A": "Ir 0.00 0.00 0.00; Co -0.79 1.95 -1.02; Co 1.11 -1.39 -1.61; Co -1.42 -1.29 -1.56; Co 2.19 0.80 -1.10; Co -2.81 0.76 -1.11; Co 1.04 0.61 -3.16; Co -1.43 0.63 -3.15; Co -0.18 -1.51 -3.70; Co -0.17 -3.40 -2.12; Co -0.08 2.83 -2.90; Co 3.58 -1.30 -1.63"}, "site at the step's foot": {"energy_over_the_terrace_site_eV": -0.995, "nearest_neighbours_A": "1 Co at 2.44, 1 Co at 2.45, 2 Co at 2.48, 1 Co at 2.52", "distance_beyond_the_edge's_row_A": 2.14, "height_over_the_edge's_row_A": 0.06, "most_displaced_atom_of_the_slab": "Co, by 0.07 Å", "adatom's_Bader_charge_e": -0.55, "adatom's_Hirshfeld_moment_muB_along_the_top_layer's": 1.17, "change_in_the_work_function_eV": 0.02, "atoms_around_the_adatom_A": "Ir 0.00 0.00 0.00; Co 1.31 -0.17 -2.06; Co -1.31 -0.17 -2.06; Co -1.28 -2.06 -0.51; Co 1.28 -2.06 -0.51; Co 0.00 1.97 -1.57; Co 0.00 -2.30 -2.58; Co 2.52 1.96 -1.62; Co -2.52 1.96 -1.62; Co 0.00 0.98 -3.86"}, "saddle along the step's foot": {"energy_over_the_terrace_site_eV": -0.431, "nearest_neighbours_A": "1 Co at 2.34, 1 Co at 2.47, 2 Co at 2.49", "distance_beyond_the_edge's_row_A": 2.57, "height_over_the_edge's_row_A": -0.05, "most_displaced_atom_of_the_slab": "Co, by 0.22 Å", "adatom's_Bader_charge_e": -0.52, "adatom's_Hirshfeld_moment_muB_along_the_top_layer's": 1.32, "change_in_the_work_function_eV": 0.0, "adatom's_rough_share_of_the_motion_along_the_path": 0.79, "atoms_around_the_adatom_A": "Ir 0.00 0.00 0.00; Co 0.00 -0.62 -2.26; Co 0.00 -2.42 -0.53; Co 1.27 1.51 -1.51; Co -1.28 1.51 -1.51; Co 2.51 -0.60 -1.99; Co -2.52 -0.60 -1.99; Co 2.50 -2.52 -0.50; Co -2.51 -2.52 -0.50; Co 0.00 3.62 -1.14; Co 1.26 -2.74 -2.58; Co -1.27 -2.74 -2.58; Co 1.28 0.56 -3.88; Co -1.28 0.56 -3.88"}}, "clean_surface": {"work_function_eV": {"RPBE": 4.43, "r²SCAN+rVV10": 4.72}, "largest_Hirshfeld_moment_of_an_atom_muB": {"RPBE": 1.9, "r²SCAN+rVV10": 2.0}}, "free_atom": {"moment_muB": {"RPBE": 3.0, "r²SCAN+rVV10": 3.0}}, "run_times": ["r²SCAN+rVV10 relaxation of a bulk metal in the DFT code (2 atoms): 14 s on 8 vCPUs (AMD EPYC).", "r²SCAN+rVV10 relaxation of a clean slab (108 atoms): 966 s on 16 vCPUs (AMD EPYC).", "RPBE relaxation of a bulk metal in the DFT code (2 atoms): 13 s on 8 vCPUs (AMD EPYC).", "RPBE relaxation of a clean slab, 2 runs (108 atoms): 85 to 356 s each on 16 vCPUs (AMD EPYC).", "search for sites and paths on the learned potential PET-OMat-S v1.0.0 (109 atoms): 283 s on 8 vCPUs (AMD EPYC).", "RPBE single points that steer the search in the DFT code, 7 runs (109 atoms): 114 to 840 s each on 16 vCPUs (AMD EPYC, Intel Xeon).", "search for sites and paths on the learned potential PET-OMat-S v1.0.0, corrected to the DFT points so far, 9 runs (109 atoms): 185 to 974 s each on 8 vCPUs (AMD EPYC, Intel Xeon).", "RPBE points that settle a minimum, and its search for lower states, in the DFT code, 4 runs (109 atoms): 614 to 2,105 s each on 16 vCPUs (AMD EPYC, Intel Xeon).", "RPBE points that settle a saddle, and its search for lower states, in the DFT code, 4 runs (109 atoms): 670 to 2,836 s each on 16 vCPUs (AMD EPYC, Intel Xeon, Intel Xeon Platinum 8375C).", "RPBE single point of a clean slab, with the search for lower states, in the DFT code (108 atoms): 339 s on 16 vCPUs (AMD EPYC).", "RPBE states of a free atom in the DFT code (1 atoms): 49 s on 8 vCPUs (AMD EPYC).", "RPBE single points for the adatom's vibrations in the DFT code, 6 runs (109 atoms): 645 to 1,724 s each on 16 vCPUs (AMD EPYC, AMD EPYC 9755, Intel Xeon).", "r²SCAN+rVV10 single point of a clean slab, with the search for lower states, in the DFT code (108 atoms): 2,148 s on 16 vCPUs (AMD EPYC).", "r²SCAN+rVV10 states of a free atom in the DFT code (1 atoms): 242 s on 8 vCPUs (AMD EPYC).", "r²SCAN+rVV10 points that settle a minimum, and its search for lower states, in the DFT code, 3 runs (109 atoms): 814 to 2,702 s each on 32 vCPUs (AMD EPYC, Intel Xeon).", "r²SCAN+rVV10 points that settle a saddle, and its search for lower states, in the DFT code, 5 runs (109 atoms): 1,416 to 6,315 s each on 32 vCPUs (AMD EPYC 9755, Intel Xeon).", "r²SCAN+rVV10 single points that steer the search in the DFT code, 3 runs (109 atoms): 513 to 845 s each on 16 vCPUs (AMD EPYC, Intel Xeon).", "r²SCAN+rVV10 points that settle a saddle, and its search for lower states, in the DFT code (109 atoms): 3,905 s on 16 vCPUs (AMD EPYC).", "r²SCAN+rVV10 points that settle a minimum, and its search for lower states, in the DFT code, 2 runs (109 atoms): 2,376 to 3,391 s each on 16 vCPUs (AMD EPYC, Intel Xeon).", "convergence of a site or saddle in the DFT code, with no result as it ran out of memory: 1,833 s on 16 vCPUs (Intel Xeon)."]}